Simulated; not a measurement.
{"formula": "Y2AsS", "space_group": "R-3m", "property": "phonon-limited electrical resistivity", "method": {"name": "Harmonic phonons and their coupling to the electrons by linear response in r²SCAN, without spin–orbit coupling, and then the Boltzmann equation, whose result our own script scales to the converged plasma energy", "program": "dft", "known_error": "In our tests it gave 0.35 to 1.6 times the measured resistivities of 37 compounds, and typically 0.85 times."}, "notes": ["The mesh of phonons stands for a supercell 11 Å wide. The electrons' smearing of 0.4 eV, with which the phonons were calculated, can hide a weak charge-density wave. For the sums over the Fermi surface, the phonons and their coupling were interpolated onto a much denser mesh.", "The resistivity that is given without an axis is the inverse of the conductivity's mean over directions, the mean free path is a mean too, and the plasma energy a root mean square.", "In our tests on 20 superconductors, λ in r²SCAN was typically 1.5 times the value inferred from experiment."], "caution": "Some of these results are doubtful; see the notes after them.", "values": {"resistivity_300K_microohm_cm": 18, "resistivity_by_axis_300K_microohm_cm": {"a": 18, "c": 16}, "resistivity_rise_300K_percent_per_K": 0.37, "resistivity_77K_microohm_cm": 2.5, "resistivity_of_8nm_wire_along_best_of_three_axes_300K_microohm_cm": 39, "current_weighted_mean_free_path_300K_nm": 9.8, "drude_lifetime_300K_fs": 11, "electronic_thermal_conductivity_by_wiedemann_franz_300K_W_per_m_K": 42, "plasma_energy_eV": 5.0, "plasma_energy_by_axis_eV": {"a": 4.9, "c": 5.2}, "root_mean_square_fermi_speed_1e6_m_per_s": 0.85, "states_of_both_spins_at_fermi_level_per_eV_per_atom": 0.3, "electron_phonon_coupling_lambda": 0.31, "transport_electron_phonon_coupling": 0.39, "phonon_energy_below_which_half_of_the_transport_coupling_lies_meV": 18, "phonon_energy_below_which_half_of_the_resistivity_at_77K_lies_meV": 16}, "structure": {"cell": {"a": 4.027, "c": 19.596}, "sites": [["Y", "6c", 0, 0, 0.2499], ["As", "3a", 0, 0, 0], ["S", "3b", 0, 0, 0.5]], "relaxed_in": "r²SCAN", "starting_structure": "a calculated one from the Materials Project"}, "ground_state": {"method": "r²SCAN", "program": "dft", "energy_above_hull_meV_per_atom": 2, "magnetic_order": "none"}, "notes_on_the_results": {"notes": ["In μΩ cm, the resistivity is 1207 times the transport coupling, λ_tr, over the square of the plasma energy in eV, times 0.95 for how fully 300 K excites the phonons, and times 0.98 for the rest: the current favours the states that scatter least, and the bands change within kT of the Fermi level. The rise with temperature and the value at 77 K are by Ziman's formula, which at 77 K lay 10 to 80% above the full Boltzmann equation in our tests.", "The wire is a square one along c, the best of three directions at right angles, whose walls scatter every electron diffusely. Wires in other directions may differ: in our two tests on cubic metals, they gave up to 7% more in NiAl, and about twice as much in ReO₃.", "The mean free path isn't scaled to the converged plasma energy, and its convergence with the mesh for the Fermi surface wasn't checked. With an eighth of the points on the mesh for the Fermi surface, the resistivity comes out 2% lower, and changes by up to 2% along single directions, and the wire's differs by 1%. The full mesh's density of states is within 3% of the converged one. The phonons' own mesh wasn't refined. At q = (0, 0, 1.5) and q = (0.5, 0, 0.5) in the reciprocal axes of the cell that is given, where a distortion would double the primitive cell, the phonons are merely interpolated, so an instability there could be missed."]}, "run_times": {"this_property": ["r²SCAN single point (4 atoms, 108 k-points): 5 s on 4 vCPUs (Intel Xeon).", "r²SCAN relaxation (4 atoms, 500 k-points, 3 steps): 11 s on 4 vCPUs (Intel Xeon).", "r²SCAN relaxation (4 atoms, 2,704 k-points, 3 steps): 7 s on 16 vCPUs (Intel Xeon).", "r²SCAN DFPT electron–phonon coupling with its ground state, Boltzmann resistivity and Eliashberg equations (4 atoms, 432 k-points, 16-point q-mesh, 8,192-point fine k- and q-mesh): 9.7 min on 16 vCPUs (Intel Xeon).", "Together these used 2.6 vCPU-hours."]}}